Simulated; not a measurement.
{"formula": "VP2Se6", "space_group": "R3", "property": "phonon spectrum", "method": {"name": "harmonic phonons by finite displacements in r²SCAN+rVV10", "program": "Our DFT code for the forces and phonopy 4.13 for the interpolation, with our own scripts for the force constants and sums", "known_error": "In our tests of r²SCAN, 11 of 136 crystals with a measured structure had an imaginary mode, and in 7 crystals whose lowest mode was at 20i to 73i cm⁻¹, VASP's lay within 9 cm⁻¹ of it."}, "notes": ["The force constants are from frozen waves at 4 distinct wavevectors, on a superlattice that is at least 12 Å across.", "In its magnetic state the force constants repeat in a cell 2 times the primitive one, in which modes are counted.", "The electrons are smeared by 0.15 eV, which weakens any anomaly that comes from the Fermi surface.", "The modes are counted in a larger cell than the crystal's primitive one, and each wave holds several of the crystal's own. So Γ, the zone's boundary and a wave that doubles the cell are here the larger cell's, and no frequency counts as the crystal's value at one of those.", "The k-points can move a metal's low modes far: in our tests a denser mesh raised one by half in one metal, and made a large imaginary one real in another.", "The spectrum is that of this magnetic state, and weak moments that the real metal lacks could hide an instability.", "A negative frequency is an imaginary one.", "Wavevectors q are in the reciprocal axes of the conventional cell.", "The remaining notes are on the crystal's structure and ground state.", "r²SCAN+rVV10 can give a metal moments that are too large, or that the real one lacks, and can choose the wrong order."], "caution": "Some of these results are doubtful; see the notes after them.", "structure": {"cell": {"a": 6.236, "c": 19.621}, "sites": [["V", "3a", 0, 0, 0], ["P", "3a", 0, 0, 0.2773], ["P", "3a", 0, 0, 0.3884], ["Se", "9b", 0.021, 0.3608, 0.7502], ["Se", "9b", 0.0222, 0.6608, 0.583]], "relaxed_in": "r²SCAN+rVV10", "starting_structure": "a calculated one from the Alexandria database"}, "values": {"has_imaginary_modes": true, "most_imaginary_frequency_cm-1": -212, "most_imaginary_at": "Γ, in the larger cell", "highest_frequency_cm-1": 513, "dispersion_in_the_larger_cell_cm-1": {"(ζ, 0, 0)": {"ζ = 0": [-212, -212, -201, -201, 0, 0, 0, 23, 23, 43, 69, 69, 70, 70, 79, 81, 83, 88, 105, 105, 111, 111, 128, 128, 131, 131, 140, 142, 142, 143, 143, 143, 155, 162, 163, 163, 166, 166, 213, 214, 244, 252, 302, 304, 421, 421, 422, 422, 426, 426, 427, 427, 512, 513], "ζ = 3/4*": [-155, -146, -115, -104, 23, 32, 37, 42, 60, 61, 74, 74, 76, 76, 81, 83, 93, 96, 99, 103, 109, 110, 128, 130, 132, 132, 135, 136, 138, 138, 150, 151, 162, 162, 163, 164, 169, 170, 210, 211, 241, 244, 300, 301, 420, 420, 422, 422, 429, 430, 430, 430, 512, 512], "ζ = 3/2": [-77, -54, 39, 40, 52, 55, 65, 67, 73, 74, 79, 79, 85, 89, 91, 92, 100, 101, 102, 108, 114, 116, 120, 120, 134, 136, 141, 142, 144, 145, 147, 147, 161, 161, 171, 173, 197, 201, 211, 212, 229, 232, 302, 302, 420, 421, 426, 426, 426, 427, 432, 432, 512, 512]}, "(ζ, ζ, 0)": {"ζ = 0": [-212, -212, -201, -201, 0, 0, 0, 23, 23, 43, 69, 69, 70, 70, 79, 81, 83, 88, 105, 105, 111, 111, 128, 128, 131, 131, 140, 142, 142, 143, 143, 143, 155, 162, 163, 163, 166, 166, 213, 214, 244, 252, 302, 304, 421, 421, 422, 422, 426, 426, 427, 427, 512, 513], "ζ = 1/3*": [49, 51, 54, 54, 60, 60, 68, 69, 81, 81, 83, 83, 84, 85, 91, 92, 99, 99, 106, 106, 115, 116, 118, 118, 136, 136, 138, 138, 153, 154, 156, 156, 158, 158, 183, 183, 187, 187, 211, 211, 226, 226, 306, 307, 421, 421, 426, 426, 428, 428, 433, 433, 511, 512], "ζ = 1/2": [-77, -54, 39, 40, 52, 55, 65, 67, 73, 74, 79, 79, 85, 89, 91, 92, 100, 101, 102, 108, 114, 116, 120, 120, 134, 136, 141, 142, 144, 145, 147, 147, 161, 161, 171, 173, 197, 201, 211, 212, 229, 232, 302, 302, 420, 421, 426, 426, 426, 427, 432, 432, 512, 512]}, "(0, 0, ζ)": {"ζ = 0": [-212, -212, -201, -201, 0, 0, 0, 23, 23, 43, 69, 69, 70, 70, 79, 81, 83, 88, 105, 105, 111, 111, 128, 128, 131, 131, 140, 142, 142, 143, 143, 143, 155, 162, 163, 163, 166, 166, 213, 214, 244, 252, 302, 304, 421, 421, 422, 422, 426, 426, 427, 427, 512, 513], "ζ = 3/16*": [-212, -212, -202, -201, 4, 5, 8, 23, 23, 42, 69, 69, 70, 70, 79, 81, 83, 88, 105, 106, 111, 111, 127, 128, 130, 131, 140, 142, 142, 143, 143, 143, 155, 162, 163, 163, 165, 166, 213, 214, 244, 252, 302, 304, 421, 421, 421, 422, 426, 426, 427, 427, 512, 513], "ζ = 3/8*": [-212, -212, -201, -201, 8, 9, 16, 21, 22, 40, 69, 70, 70, 70, 79, 81, 84, 88, 105, 106, 110, 111, 128, 129, 130, 131, 140, 142, 142, 142, 143, 143, 156, 161, 163, 163, 165, 165, 213, 213, 246, 251, 302, 304, 421, 421, 421, 422, 426, 426, 427, 427, 512, 513], "ζ = 3/4": [-212, -212, -201, -201, 16, 16, 16, 16, 29, 29, 69, 69, 70, 70, 79, 80, 86, 86, 107, 107, 109, 109, 129, 129, 131, 131, 141, 141, 142, 142, 143, 143, 158, 158, 164, 164, 164, 164, 213, 213, 248, 249, 303, 304, 421, 421, 421, 421, 426, 426, 427, 427, 512, 513]}}, "density_of_states": {"bin_width_cm-1": 40, "percent_of_modes": [4, 15, 18, 19, 11, 6, 1, 4, 0, 0, 15, 0, 4], "percent_imaginary": 4.8}, "mean_frequency_cm-1": null, "zero_point_energy_meV_per_atom": null, "vibrational_entropy_J_per_K_mol_atoms": null, "isochoric_heat_capacity_J_per_K_mol_atoms": null}, "ground_state": {"method": "r²SCAN+rVV10", "program": "our DFT code", "energy_above_hull_meV_per_atom": 14, "magnetic_order": "antiferromagnetic", "kind_of_order_is_decided_in_this_method": false}, "notes_on_the_results": {"notes": ["The imaginary modes weren't calculated again with more k-points, although too few can make one where the bands are steep.", "There are imaginary modes at 4 of the 4 wavevectors that were calculated. The lowest calculated mode is 212i cm⁻¹ at Γ. It has 77% of its kinetic energy on V and 17% on Se, and moves the atoms mostly perpendicular to c. V moves furthest. So in r²SCAN the crystal would distort at 0 K, but that functional can invent such a mode in a magnetic metal. In our test it gave a stable ferromagnet (hcp Co) a mode of about 250i cm⁻¹ in two codes, where PBEsol has a real one at 266 cm⁻¹.", "At Γ the optical modes are at 212i (×2), 201i (×2), 23 (×2), 43, 69 (×2), 70 (×2), 79, 81, 83, 88, 105 (×2), 111 (×2), 128 (×2), 131 (×2), 140, 142 (×2), 143, 143 (×2), 155, 162, 163 (×2), 166 (×2), 213, 214, 244, 252, 302, 304, 421 (×2), 422 (×2), 426 (×2), 427 (×2), 512 and 513 cm⁻¹.", "On the zone's boundary, where a wave doubles the cell, the lowest mode at each point is 212i cm⁻¹ at q = (0, 0, 3/4), 77i cm⁻¹ at q = (1/2, 0, 1/2) and 71i cm⁻¹ at q = (0, 1/2, 1/4).", "The sums over the modes don't count as values, since they need every mode to be real. With every imaginary mode, which is 4.8% of all, taken as a real one of the same size, the sums over the zone give a mean frequency of 187 cm⁻¹, a zero-point energy of 34.8 meV per atom, and at 298 K an entropy of 35.1 and a heat capacity of 22.7 J/(K·mol of atoms). The lowest gap in the spectrum runs from 201 to 208 cm⁻¹.", "It's calculated as a metal, without LO–TO splitting, so if the real crystal has a gap, the top of each band of modes may be too low.", "The forces are those of its calculated antiferromagnetic order at 0 K.", "The dispersion's lines are in the reciprocal axes of the conventional cell, and run from Γ up to the wave that doubles the cell in which modes are counted, so each point also has the modes that are folded onto it. A point with * is interpolated, which is least sure for the lowest branches, and can make a real mode imaginary.", "The remaining notes are on the crystal's structure and ground state.", "The magnetic order is undecided, since the orders that were compared may have ended in different structures or states.", "Against the structure on which the magnetic orders were first compared, the lowest one's relaxation strains the crystal by up to 1.1% and shifts atoms by up to 0.12 Å.", "The V ions lie on a symmetry axis and, by a rough count from the net moment, may have their d level partly filled, and no run started from a Jahn–Teller distortion that alternates from ion to ion. So r²SCAN+rVV10 could have missed a gap that needs such a distortion, or an order of the orbitals or charges.", "The ground state's bands, in r²SCAN+rVV10, touch or overlap only slightly, and that functional can close a real gap."]}, "run_times": {"this_property": ["Our DFT code, r²SCAN+rVV10 single point, 163 runs (spin-polarised): from 52 s (36 atoms, 64 k-points) to 4.9 min (72 atoms, 32 k-points) on 16 vCPUs, summing to 8.8 h.", "phonopy, phonon spectrum and thermal properties from given force constants (18 atoms): 2 s on 4 vCPUs (AMD EPYC).", "phonopy, phonon density of states from given force constants (18 atoms): 2 s on 4 vCPUs (AMD EPYC).", "phonopy, phonon dispersion from given force constants (18 atoms): 2 s on 4 vCPUs (AMD EPYC).", "Together these used 141 vCPU-hours."]}}